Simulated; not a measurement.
{"formula": "CaLa2Rh4Sb3", "space_group": "P-4m2", "property": "Bader charges", "method": {"name": "r²SCAN, with Bader's analysis of the density", "program": "our DFT code", "known_error": "In our tests on over 100 crystals, our DFT code's and VASP's mean charges of an element differed by 0.01 e in the median, and by about 0.3 e at most, in perchlorates, where our DFT code's match a calculation with all the electrons."}, "notes": ["Sites are numbered by element in the order of the structure's list, and are given only where an element's atoms differ by 0.05 e or more.", "A Bader charge is not an oxidation state: in a salt it's usually smaller, and in an alloy it also counts how the atoms share the space.", "Our own script averages the atoms' charges, and gives any maximum of the density on a bond between two like atoms of a non-metal or metalloid to those atoms.", "Electrons between the atoms, as in an electride, count as an atom's unless the density has a maximum there.", "The values leave out spin–orbit coupling."], "caution": "The crystal's structure or ground state is in some doubt; see the notes after the results.", "structure": {"cell": {"a": 4.43, "c": 11.274}, "sites": [["Ca", "1a", 0, 0, 0], ["La", "2g", 0, 0.5, 0.2628], ["Rh", "1c", 0.5, 0.5, 0.5], ["Rh", "1d", 0, 0, 0.5], ["Rh", "2g", 0, 0.5, 0.8534], ["Sb", "1b", 0.5, 0.5, 0], ["Sb", "2g", 0, 0.5, 0.6269]], "relaxed_in": "r²SCAN", "starting_structure": "a calculated one from the Alexandria database"}, "values": {"mean_charges_e": {"Ca": 1.24, "La": 1.57, "Rh": -0.92, "Sb": -0.23}, "charges_of_unlike_sites_e": {"Rh1": -0.65, "Rh2": -0.68, "Rh3": -1.18, "Sb1": -0.63, "Sb2": -0.03}, "mean_basin_volumes_Å3": {"Ca": 12.7, "La": 22.9, "Rh": 22.6, "Sb": 24.1}}, "ground_state": {"method": "r²SCAN", "program": "our DFT code", "energy_above_hull_meV_per_atom": 38, "magnetic_order": "ferromagnetic", "kind_of_order_is_decided_in_this_method": false}, "notes_on_the_results": {"notes": ["The remaining notes are on the crystal's structure and ground state.", "The magnetic order is undecided, since the lowest states are too close to rank with confidence. DFT often gives a metal weak moments that the real one lacks, so this one's may not be real."]}, "run_times": {"this_property": ["Our DFT code, r²SCAN single point with Bader charges (10 atoms, 512 k-points, spin-polarised): 64 s on 16 vCPUs (AMD EPYC)."]}}